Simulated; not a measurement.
{"formula": "BaTiOF4", "space_group": "Pbcm", "property": "Seebeck coefficient against doping and temperature", "of": {"carriers": "holes"}, "method": {"name": "Boltzmann equation at a constant relaxation time, on HSE06's bands with spin–orbit coupling, as our own script fitted them to its levels and r²SCAN's", "program": "The DFT code and BoltzTraP2 26.3.1", "known_error": "In our only tests with gaps over 1 eV in r²SCAN, on three oxides and TiCoSb, whose gaps reach 2.2 eV, it fell short of all 14 measured coefficients, typically by a third. Our checks add no k-points between the lines that a note describes, so a value can occasionally be off by several times what they show, above all where many bands cross near an edge, as in a supercell."}, "notes": ["Each mass is that of one parabolic band with as many holes and the same conductivity or Seebeck coefficient.", "While one sign of carrier conducts, the coefficient depends on how the relaxation time changes with energy, and not on its length. The second set of values has scattering in proportion to the density of states, which in doped crystals missed measurements by more, nearly always falling short, and sometimes had the wrong sign.", "The highest power factor is sought among the dopings of 10¹⁷ to 10²¹ per cm³ that give the coefficient the carriers' own sign, and leave the Fermi level within 0.5 eV of the gap.", "Doping only moves the Fermi level in the static crystal's bands, which is crude at 10²¹ per cm³. Phonon drag and polarons are left out, and whether the crystal can be so doped or so heated isn't calculated.", "The remaining notes are on the crystal's structure and ground state.", "In a wide-gap oxide of Ti, V, Nb, Ta, Mo or W, the gap in r²SCAN is typically 0 to 15% below the measured edge of absorption, by our tests."], "caution": "Some of these results are doubtful; see the notes after them.", "values": {"net_doping_per_cm3": [1e+18, 1e+19, 1e+20, 1e+21], "seebeck_coefficient_microvolt_per_K": {"300 K": [702, 504, 305, 107], "600 K": [748, 550, 351, 149], "900 K": [770, 572, 373, 170]}, "seebeck_coefficient_with_scattering_by_density_of_states_microvolt_per_K": {"300 K": [703, 505, 307, 114], "600 K": [761, 563, 364, 166], "900 K": [787, 588, 389, 188]}, "seebeck_coefficient_by_axis_microvolt_per_K": {"a": {"300 K": [691, 493, 293, 80], "600 K": [714, 515, 315, 102], "900 K": [728, 529, 330, 120]}, "b": {"300 K": [null, null, null, null], "600 K": [null, null, null, null], "900 K": [null, null, null, null]}, "c": {"300 K": [705, 507, 308, 111], "600 K": [753, 554, 356, 154], "900 K": [775, 576, 377, 174]}}, "conductivity_over_relaxation_time_1e18_per_ohm_m_s": {"300 K": [0.011, 0.11, 1.1, 11], "600 K": [0.01, 0.1, 1.0, 9.6], "900 K": [0.0093, 0.093, 0.92, 8.7]}, "conductivity_over_relaxation_time_by_axis_1e18_per_ohm_m_s": {"a": {"300 K": [0.0013, 0.013, 0.13, 1.1], "600 K": [0.00096, 0.0096, 0.094, 0.78], "900 K": [0.00073, 0.0073, 0.071, 0.58]}, "b": {"300 K": [null, null, null, null], "600 K": [null, null, null, null], "900 K": [null, null, null, null]}, "c": {"300 K": [0.029, 0.29, 2.9, 28], "600 K": [0.027, 0.27, 2.7, 26], "900 K": [0.025, 0.25, 2.5, 24]}}, "fermi_level_below_the_valence_band_top_eV": {"300 K": [-0.16, -0.1, -0.04, 0.05], "600 K": [-0.35, -0.23, -0.11, 0.03], "900 K": [-0.56, -0.38, -0.2, 0.0]}, "conductivity_mass_in_electron_masses": {"300 K": [2.5, 2.5, 2.5, 2.7], "600 K": [2.8, 2.8, 2.8, 2.9], "900 K": [3.0, 3.0, 3.1, 3.2]}, "seebeck_mass_in_electron_masses": {"300 K": [5.0, 5.0, 4.9, 3.9], "600 K": [3.6, 3.6, 3.5, 3.0], "900 K": [2.8, 2.8, 2.8, 2.5]}, "highest_power_factor_over_relaxation_time_1e10_W_per_m_K2_s": {"300 K": 15, "600 K": 22, "900 K": 26}, "doping_at_that_power_factor_per_cm3": {"300 K": 4e+20, "600 K": 7e+20, "900 K": 8e+20}, "seebeck_coefficient_at_that_power_factor_microvolt_per_K": {"300 K": 179, "600 K": 187, "900 K": 191}, "gap_of_these_bands_eV": 5.19}, "structure": {"cell": {"a": 5.152, "b": 13.741, "c": 5.532}, "sites": [["Ba", "4d", 0.2415, 0.0932, 0.25], ["Ti", "4d", 0.186, 0.8232, 0.25], ["O", "4c", 0.9533, 0.25, 0], ["F", "4d", 0.1023, 0.4134, 0.25], ["F", "4d", 0.4905, 0.2647, 0.25], ["F", "8e", 0.3188, 0.5816, 0.5126]], "relaxed_in": "r²SCAN", "starting_structure": "a measured one from the Crystallography Open Database"}, "ground_state": {"method": "r²SCAN", "program": "dft", "energy_above_hull_meV_per_atom": 0, "magnetic_order": "none"}, "notes_on_the_results": {"notes": ["The bands are r²SCAN's, corrected by a fit to HSE06's own levels at 36 k-points. Near the edges the fit misses a point that is left out of it by about 1 meV, on average.", "The bands have a gap of 5.19 eV, against a gap of 3.93 eV in r²SCAN with spin–orbit coupling.", "The sums count the calculated bands' states within 1.2 eV of the band edges, with BoltzTraP2's limit on the Fermi function's argument (fd._FD_XMAX) set to 60. For the second set, our script finds the mean squared velocity at each energy in bins of 0.005 meV, on up to eight randomly shifted k-meshes.", "BoltzTraP2 interpolated the bands from 333 k-points that symmetry leaves distinct, and misses further points near the edges by about 1 meV. The crystal's lattice planes lie up to 13.7 Å apart, so each k-point near a band edge was put on a line of 16 across the zone, at right angles to those planes. As a check, the sums were repeated with lines of half as many, and with a Fourier series that is smoother from one line to the next, each time with other random shifts. That changes the given tables of Seebeck coefficients and conductivities by 3% or less, with a coefficient's size taken as at least 86 μV/K and at most 500. Any that it changes by over 5%, or doesn't give, is null, as is an axis's coefficient wherever its conductivity is. So is any mass or power factor that rests on one, or itself changes by over 10%, or whose best doping isn't settled.", "The values without an axis are for grains of all orientations side by side. It can conduct under 5% as well along a as it does at best, so the coefficient there is of little use."]}, "run_times": {"this_property": ["r²SCAN+SOC single point with band energies, 4 runs (28 atoms, 24 k-points): from 21 s (bands at 6 k-points) to 48 s (bands at 35 k-points) on 16 vCPUs (AMD EPYC), summing to 2.3 min.", "Gaussian-process model of a hybrid's correction to the bands, 3 runs: 1 to 2 s each on 4 vCPUs (AMD EPYC), summing to 4 s.", "HSE06+SOC single point with band energies, 5 runs (28 atoms, 12 k-points, bands at 6 k-points, light settings): 76 to 92 s each on 32 vCPUs (AMD EPYC), summing to 6.9 min.", "r²SCAN+SOC single point with band energies, 4 runs (28 atoms, 24 k-points): from 53 s to 2.7 min (both of those: bands at 66 k-points) on 16 vCPUs (Intel Xeon), summing to 6.2 min.", "BoltzTraP2, band interpolation and Boltzmann transport, 3 runs (28 atoms, 18 bands): from 20 s (185 irreducible k-points) to 25 s (333 irreducible k-points) on 4 vCPUs (Intel Xeon), summing to 69 s.", "Together these used 6.0 vCPU-hours."]}}